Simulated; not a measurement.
{"formula": "Tb2AuAl6Si4", "space_group": "R-3m", "property": "electric field gradients and quadrupole couplings", "method": {"name": "r²SCAN", "program": "our DFT code", "known_error": "These runs use's own PAW data, which differ from the ground state's."}, "notes": ["The gradients are for atoms at rest. Vzz is the tensor's principal value of largest size. A coupling is the size of eQVzz/h, for the isotope's tabulated quadrupole moment Q (Stone, IAEA, INDC(NDS)-0833, 2021). A site's number counts its element's sites in the structure's order.", "Spin–orbit coupling is left out, which can move the gradients at and beside Au. In our tests it moved some heavy elements' by next to nothing, and Bi's in Bi₂Se₃ by over half.", "In our tests on five metals of lanthanides with 4f in the core, each relaxed in both codes, our DFT code's and VASP's gradients at atoms other than the lanthanide and Pt differed by up to a quarter, and small ones and their asymmetries by more.", "Any hyperfine field from the 4f moments of Tb is left out.", "The remaining notes are on the crystal's structure and ground state.", "Tb is calculated as trivalent, with its 4f electrons held in the core, so their moment and levels are left out. Its PAW file is pslibrary's, regenerated with an added f projector that was set by agreement with VASP.", "The ground state's values with spin–orbit coupling are our DFT code's without it, plus the changes that VASP finds in r²SCAN, since our DFT code can't add it with our PAW files that hold 4f electrons in the core."], "structure": {"cell": {"a": 4.183, "c": 50.563}, "sites": [["Tb", "6c", 0, 0, 0.4343], ["Au", "3a", 0, 0, 0], ["Al", "6c", 0, 0, 0.0514], ["Al", "6c", 0, 0, 0.1852], ["Al", "6c", 0, 0, 0.3171], ["Si", "6c", 0, 0, 0.1354], ["Si", "6c", 0, 0, 0.2664]], "relaxed_in": "r²SCAN", "starting_structure": "a measured one from the Crystallography Open Database"}, "values": {"sites": {"Tb": {"Vzz_1e21_V_per_m2": null}, "Au": {"Vzz_1e21_V_per_m2": 7.97, "asymmetry": 0.0, "Vzz_axis": "along c (towards a neighbouring Al)", "isotope": "197Au", "quadrupole_coupling_size_MHz": 105, "highest_NQR_line_MHz": 52.7}, "Al1": {"Vzz_1e21_V_per_m2": -1.03, "asymmetry": 0.0, "isotope": "27Al", "quadrupole_coupling_size_MHz": 3.65, "highest_NQR_line_MHz": 1.09}, "Al2": {"Vzz_1e21_V_per_m2": -0.32, "asymmetry": 0.0, "isotope": "27Al", "quadrupole_coupling_size_MHz": 1.15, "highest_NQR_line_MHz": 0.344}, "Al3": {"Vzz_1e21_V_per_m2": 1.18, "asymmetry": 0.0, "isotope": "27Al", "quadrupole_coupling_size_MHz": 4.17, "highest_NQR_line_MHz": 1.25}, "Si1": {"Vzz_1e21_V_per_m2": -0.73, "asymmetry": 0.0}, "Si2": {"Vzz_1e21_V_per_m2": -1.27, "asymmetry": 0.0}}}, "ground_state": {"method": "r²SCAN", "program": "our DFT code", "energy_above_hull_meV_per_atom": 0, "magnetic_order_without_4f_moments": "none"}, "notes_on_the_results": {"notes": ["In 10²¹ V/m², Vzz comes out as −0.22 (asymmetry 0.00) at Tb. That isn't given as a value, since the 4f electrons are frozen as a round shell, which leaves out their own gradient.", "By Löwdin's projections in our DFT code, Au's d orbitals hold 9.47 electrons, and dxy + dx²−y² − (dxz + dyz)/2 − dz² is +0.01, with z along the axis of Vzz. These counts move charge from anions to cations, so they compare only between sites with like neighbours, and to about 0.03 electron. A positive imbalance makes Vzz more positive, but uneven p orbitals, which aren't counted, often outweigh it.", "The gradient at Au is less sure than the known error says. Those of linear gold(I) were 11 to 38% too small, and those of square-planar gold(III) up to 1.9 mm/s off, most of all where the measured one is near zero.", "At Al1, Al2, Al3, Si1 and Si2, a coarser mesh of k-points may change the gradient by up to a quarter, or by 0.04 × 10²¹ V/m² where it is small."]}, "run_times": {"this_property": ["Our DFT code, r²SCAN single point with electric field gradients (13 atoms, 675 k-points): 20 s on 4 vCPUs (Intel Xeon).", "Our DFT code, r²SCAN single point with electric field gradients on a coarser k-mesh as a check (13 atoms, 361 k-points): 13 s on 4 vCPUs (Intel Xeon).", "Our DFT code, r²SCAN single point (13 atoms, 361 k-points): 18 s on 4 vCPUs (AMD EPYC).", "Together these used 3.4 vCPU-minutes."]}}